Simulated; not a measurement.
{"formula": "Li5AlS4", "space_group": "P2_1/m", "property": "Seebeck coefficient against doping and temperature", "of": {"carriers": "electrons"}, "method": {"name": "Boltzmann equation at a constant relaxation time, on r²SCAN's bands with spin–orbit coupling", "program": "The DFT code and BoltzTraP2 26.3.1", "known_error": "In our only tests with gaps over 1 eV in r²SCAN, on three oxides and TiCoSb, whose gaps reach 2.2 eV, it fell short of all 14 measured coefficients, typically by a third."}, "notes": ["BoltzTraP2 interpolated the bands from 322 k-points that symmetry leaves distinct, and misses further points near the edges by about 2 meV.", "Each mass is that of one parabolic band with as many electrons and the same conductivity or Seebeck coefficient.", "The values without an axis are for grains of all orientations side by side. In so low a symmetry the axes are the conductivity's principal ones, which are found anew at each doping and temperature.", "While one sign of carrier conducts, the coefficient depends on how the relaxation time changes with energy, and not on its length. The second set of values has scattering in proportion to the density of states, which in doped crystals missed measurements by more, nearly always falling short, and sometimes had the wrong sign.", "Doping only moves the Fermi level in the static crystal's bands, which is crude at 10²¹ per cm³. Phonon drag and polarons are left out, and whether the crystal can be so doped or so heated isn't calculated.", "The remaining notes are on the crystal's structure and ground state.", "The gap in r²SCAN is typically 20 to 30% too narrow, by our tests."], "caution": "The crystal's structure or ground state is in some doubt; see the notes after the results.", "structure": {"cell": {"a": 6.227, "b": 7.785, "c": 6.867, "beta": 90.76}, "sites": [["Li", "2a", 0, 0, 0], ["Li", "2e", 0.0159, 0.25, 0.4642], ["Li", "2e", 0.3446, 0.25, 0.8347], ["Li", "4f", 0.354, 0.5154, 0.3343], ["Al", "2e", 0.6322, 0.25, 0.1739], ["S", "2e", 0.2687, 0.25, 0.175], ["S", "2e", 0.7522, 0.25, 0.8676], ["S", "4f", 0.243, 0.5147, 0.6697]], "relaxed_in": "r²SCAN", "starting_structure": "a calculated one from the Open Quantum Materials Database"}, "values": {"net_doping_per_cm3": [1e+18, 1e+19, 1e+20, 1e+21], "seebeck_coefficient_microvolt_per_K": {"300 K": [-435, -244, -108, -34], "600 K": [-561, -366, -194, -69], "900 K": [-636, -439, -252, -101]}, "seebeck_coefficient_with_scattering_by_density_of_states_microvolt_per_K": {"300 K": [-369, -180, -34, -16], "600 K": [-466, -271, -102, -30], "900 K": [-536, -339, -158, -47]}, "seebeck_coefficient_by_axis_microvolt_per_K": {"best conducting": {"300 K": [-435, -244, -106, -39], "600 K": [-562, -367, -196, -81], "900 K": [-642, -445, -260, -116]}, "second": {"300 K": [-439, -249, -114, -22], "600 K": [-563, -368, -192, -45], "900 K": [-625, -428, -238, -68]}, "third": {"300 K": [-414, -221, -79, -55], "600 K": [-547, -353, -200, -96], "900 K": [-654, -458, -281, -134]}}, "conductivity_over_relaxation_time_1e18_per_ohm_m_s": {"300 K": [0.055, 0.54, 4.9, 38], "600 K": [0.049, 0.49, 4.6, 37], "900 K": [0.044, 0.44, 4.2, 35]}, "conductivity_over_relaxation_time_by_axis_1e18_per_ohm_m_s": {"best conducting": {"300 K": [0.08, 0.8, 7.2, 57], "600 K": [0.072, 0.71, 6.7, 57], "900 K": [0.065, 0.65, 6.3, 56]}, "second": {"300 K": [0.068, 0.68, 6.5, 46], "600 K": [0.063, 0.63, 6.1, 42], "900 K": [0.056, 0.56, 5.3, 37]}, "third": {"300 K": [0.016, 0.15, 1.0, 12], "600 K": [0.012, 0.12, 1.0, 11], "900 K": [0.011, 0.11, 1.0, 11]}}, "fermi_level_above_the_conduction_band_bottom_eV": {"300 K": [-0.06, 0.0, 0.11, 0.33], "600 K": [-0.19, -0.07, 0.07, 0.33], "900 K": [-0.35, -0.17, 0.02, 0.31]}, "conductivity_mass_in_electron_masses": {"300 K": [0.51, 0.52, 0.57, 0.74], "600 K": [0.58, 0.58, 0.61, 0.77], "900 K": [0.64, 0.64, 0.67, 0.81]}, "seebeck_mass_in_electron_masses": {"300 K": [0.63, 0.65, 0.85, 1.1], "600 K": [0.85, 0.86, 0.98, 1.2], "900 K": [1.0, 1.0, 1.1, 1.2]}, "highest_power_factor_over_relaxation_time_1e10_W_per_m_K2_s": {"300 K": 7.6, "600 K": 22, "900 K": 38}, "doping_at_that_power_factor_per_cm3": {"300 K": 3e+20, "600 K": 4e+20, "900 K": 5e+20}, "seebeck_coefficient_at_that_power_factor_microvolt_per_K": {"300 K": -72, "600 K": -120, "900 K": -139}, "with_a_coefficient_of_at_least_100_microvolt_per_K": {"highest_power_factor_over_relaxation_time_1e10_W_per_m_K2_s": {"300 K": 6.1}, "doping_at_that_power_factor_per_cm3": {"300 K": 1e+20}, "seebeck_coefficient_at_that_power_factor_microvolt_per_K": {"300 K": -100}}, "gap_of_these_bands_eV": 4.2}, "ground_state": {"method": "r²SCAN", "program": "dft", "energy_above_hull_meV_per_atom": 10, "magnetic_order": "none"}, "notes_on_the_results": {"notes": ["The bands have a gap of 4.20 eV, against a gap of 4.20 eV without spin–orbit coupling.", "Within 0.3 eV of their bottom, the conduction bands have minima at the zone-boundary point k = (0, 0, 0.5) (one valley) and at the zone-boundary point k = (0.5, 0, 0) (one valley, 0.19 eV higher). Here k is in the reciprocal axes of the conventional cell. Valleys with a barrier of under 15 meV between them count as one.", "The highest power factor is sought among the dopings of 10¹⁷ to 10²¹ per cm³ that give the coefficient the carriers' own sign, and leave the Fermi level within 0.5 eV of the gap. At 300 K its coefficient is under 100 μV/K in size, so the carriers' own conduction of heat would leave a poor thermoelectric.", "The remaining notes are on the crystal's structure and ground state.", "The crystal lies 10 meV per atom above another structure of this formula, one built by analogy with a form of Li₅AlO₄, in space group Pmmn."]}, "run_times": {"this_property": ["r²SCAN+SOC single point with band energies, 3 runs (20 atoms, 36 k-points): from 17 s (bands at 40 k-points) to 60 s (bands at 175 k-points) on 16 vCPUs (AMD EPYC), summing to 1.9 min.", "BoltzTraP2, band interpolation and Boltzmann transport (20 atoms, 15 bands, 322 irreducible k-points): 5 s on 4 vCPUs (AMD EPYC).", "BoltzTraP2, band interpolation and search for valleys (20 atoms, 15 bands, 322 irreducible k-points): 2 s on 4 vCPUs (AMD EPYC).", "Together these used 30 vCPU-minutes."]}}